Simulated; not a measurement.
{"formula": "Y4Sb3", "space_group": "I-43d", "property": "Mössbauer parameters", "of": {"nucleus": "121Sb"}, "method": {"name": "r²SCAN+rVV10", "program": "dft", "known_error": "In our tests its isomer shifts missed 16 measured ones by 0.5 mm/s on average, and its quadrupole couplings missed 83 measured ones of various elements, three of them Sb's, by 10% in the median."}, "notes": ["The parameters are for atoms at rest. Velocities are for the γ ray of 37.13 keV. The coupling is eQVzz, for the ground level's tabulated quadrupole moment Q of −543 mb (Stone, IAEA, INDC(NDS)-0833, 2021).", "The hyperfine field rests on the calculated magnetic order, leaves out its orbital and dipolar parts, and isn't given as a value. At Sb in Pd₂MnSb it was 15% too large (Phys. Rev. C 13, OSTI 7362589).", "The isomer shift is against InSb, from the density at the nucleus by a straight line that is fitted to the measured shifts of 16 sites. In our tests that line put InSb itself at +0.47 mm/s, and not at zero. How well it ranks similar crystals hasn't been tested.", "Spin–orbit coupling is left out, which can move the gradients at and beside Sb. In our tests it moved some heavy elements' by next to nothing, and Bi's in Bi₂Se₃ by over half.", "The gradients are those of the magnetic state, whose order, uneven filling of the orbitals or slight distortion can give a site a gradient or an asymmetry that the structure's symmetry forbids."], "caution": "The crystal's structure or ground state is in some doubt; see the notes after the results.", "values": {"sites": {"Sb": {"isomer_shift_mm_per_s": 1.69, "quadrupole_coupling_mm_per_s": -3.42, "Vzz_1e21_V_per_m2": 7.8, "asymmetry": 0, "Vzz_axis": "along ⟨100⟩", "contact_hyperfine_field_T": null}}}, "structure": {"cell": {"a": 9.19}, "sites": [["Y", "16c", 0.0724, 0.0724, 0.0724], ["Sb", "12a", 0.375, 0, 0.25]], "relaxed_in": "r²SCAN+rVV10", "starting_structure": "a calculated one from the Materials Project"}, "ground_state": {"method": "r²SCAN+rVV10", "program": "dft", "energy_above_hull_meV_per_atom": 34, "magnetic_order": "ferromagnetic"}, "notes_on_the_results": {"notes": ["At Sb the calculation gives a contact hyperfine field of −9.0 T, counted as positive along the crystal's net spin moment.", "By Löwdin's projections, Sb's valence shell holds 1.49 s and 3.92 p electrons, of which the p orbital along the axis of Vzz holds 1.28 electrons, and the two across it 1.32 each on average. These counts move charge from anions to cations, so they compare only between sites with like neighbours, and to about 0.03 electron. In our tests an imbalance of under 0.2 electron followed the gradient poorly. In a few test crystals an s electron was worth about −19 mm/s of shift, and a p electron +1.", "The remaining notes are on the crystal's structure and ground state.", "DFT often gives a metal weak moments that the real one lacks, so this one's may not be real."]}, "run_times": {"this_property": ["r²SCAN+rVV10 single point with electric field gradients, 2 runs (14 atoms, spin-polarised): 47 s (7×7×7 k-mesh) and 95 s (8×8×8 k-mesh) on 16 vCPUs.", "r²SCAN+rVV10 single point (14 atoms, 7×7×7 k-mesh, spin-polarised): 51 s on 16 vCPUs (AMD EPYC).", "Together these used 51 vCPU-minutes."]}}